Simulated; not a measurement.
{"formula": "Ca3Mg7Ag2", "space_group": "R-3m", "property": "Bader charges", "method": {"name": "r²SCAN, with Bader's analysis of the density", "program": "our DFT code", "known_error": "In our tests on over 100 crystals, our DFT code's and VASP's mean charges of an element differed by 0.01 e in the median, and by about 0.3 e at most, in perchlorates, where our DFT code's match a calculation with all the electrons."}, "notes": ["Sites are numbered by element in the order of the structure's list, and are given only where an element's atoms differ by 0.05 e or more.", "A Bader charge is not an oxidation state: in a salt it's usually smaller, and in an alloy it also counts how the atoms share the space.", "Our own script averages the atoms' charges, and gives any maximum of the density on a bond between two like atoms of a non-metal or metalloid to those atoms.", "Electrons between the atoms, as in an electride, count as an atom's unless the density has a maximum there."], "structure": {"cell": {"a": 6.103, "c": 28.634}, "sites": [["Ca", "3a", 0, 0, 0], ["Ca", "6c", 0, 0, 0.1441], ["Mg", "3b", 0, 0, 0.5], ["Mg", "18h", 0.166, 0.834, 0.2563], ["Ag", "6c", 0, 0, 0.3334]], "relaxed_in": "r²SCAN", "starting_structure": "a calculated one from the Alexandria database"}, "values": {"mean_charges_e": {"Ca": 1.29, "Mg": 0.34, "Ag": -3.14}, "charges_of_unlike_sites_e": {"Ca1": 1.39, "Ca2": 1.25, "Mg1": -0.52, "Mg2": 0.49}, "mean_basin_volumes_Å3": {"Ca": 17.9, "Mg": 21.5, "Ag": 51.8}}, "ground_state": {"method": "r²SCAN", "program": "our DFT code", "energy_above_hull_meV_per_atom": 34, "magnetic_order": "none"}, "run_times": {"this_property": ["Our DFT code, r²SCAN single point with Bader charges (12 atoms, 320 k-points): 32 s on 4 vCPUs (AMD EPYC)."]}}